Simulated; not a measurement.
{"formula": "CrPt3", "space_group": "Pm-3m", "property": "relaxed structure and ground state", "method": {"name": "vdW-DF3-opt2", "program": "VASP 6.6.1", "in_general": "The crystal is relaxed with density functional theory in VASP, a plane-wave PAW code, using vdW-DF3-opt2, a nonlocal van der Waals functional, with spin. DFT starts from a learned potential's guess (PET-MAD or PET-OMat) where that lies near the starting structure, and from the starting structure too where the guess goes far. A few collinear magnetic orders are tried wherever a moment survives, and the relaxation keeps the starting symmetry unless such an order lowers it. All this is at 0 K, for perfectly ordered crystals, without zero-point energy, spin–orbit coupling or a Hubbard U. VASP gives the energies, forces and stresses, and our own optimiser moves the atoms and the cell, with the stress corrected for the finite cutoff.", "caveats": ["This functional's exchange is a GGA's, which makes a magnetic insulator's gap far too narrow, or closes it. In our test rev-vdW-DF2 gave NiCl₂ 1.0 eV, where HSE06 gave 4.2."]}, "notes": ["This functional's exchange is a GGA's, which makes a magnetic insulator's gap far too narrow, or closes it. In our test rev-vdW-DF2 gave NiCl₂ 1.0 eV, where HSE06 gave 4.2."], "values": {"volume_Å3_per_atom": 14.71, "density_g_per_cm3": 17.99, "formation_energy_eV_per_atom": -0.234, "band_gap_eV": 0.0, "magnetic_order": "ferromagnetic", "net_spin_moment_μB_per_formula_unit": 2.69, "largest_atomic_spin_moment_μB": 2.68}, "structure": {"cell": {"a": 3.889}, "sites": [["Cr", "1a", 0, 0, 0], ["Pt", "3c", 0, 0.5, 0.5]], "relaxed_in": "vdW-DF3-opt2", "starting_structure": "a measured one from the Crystallography Open Database", "before_relaxation": {"space_group": "Pm-3m", "cell": {"a": 3.873}, "sites": [["Cr", "1a", 0, 0, 0], ["Pt", "3c", 0, 0.5, 0.5]]}}, "measured": ["Measured at an unlisted temperature: a = 3.873 Å (Bronger and Klemm, Zeitschrift für anorganische und allgemeine Chemie 319, 58, 1962; COD 1524103). The relaxed volume is 1.2% larger."], "notes_on_the_results": {"notes": ["Relaxed CrPt₃: space group Pm-3m, 4 atoms in the primitive cell, 14.71 Å³ per atom, 17.99 g/cm³", "Neighbours: Cr has 12 Pt at 2.75 Å [cuboctahedron]. Pt has 4 Cr at 2.75 Å and 8 Pt at 2.75 Å [cuboctahedron]. The shortest Cr–Cr distance is 3.89 Å.", "Formation energy: −0.234 eV per atom, from antiferromagnetic bcc Cr (space group Im-3m) and fcc Pt (space group Fm-3m).", "Magnetism: ferromagnetic, with a net moment of 2.69 μB per formula unit (μ₀M = 0.532 T). The moments within atomic spheres, whose radii are about 0.4 of each atom's shortest bond and so grow with it, are Cr 2.68, Pt −0.03 μB.", "This is the lowest state found from six collinear starts. On the structure relaxed from parallel spins, rougher runs with fewer k-points give the states these energies in meV per Cr, by the share of Cr–Cr pairs that are opposed: parallel, 0; 1/6 at 3.89 Å, +37; all at 3.89 Å, +74; 1/3 at 3.89 Å, +146. With each relaxed and with the full k-points, the best other state lies 29 meV per Cr higher. The list leaves out further states, from +167 up.", "Band gap (vdW-DF3-opt2): none, so it is a metal. The density of states at the Fermi level, averaged over about 0.1 eV, is 1.29 per eV per atom. Its spin polarisation is 56%, in favour of the majority spin."]}, "run_times": {"this_calculation": ["VASP, vdW-DF3-opt2 single point, 9 runs: from 17 s (4 atoms, 5×5×5 k-mesh, spin-polarised, light settings) to 85 s (8 atoms, 250 k-points, spin-polarised, light settings) on 16 vCPUs, summing to 7.5 min.", "VASP, vdW-DF3-opt2 single point, 2 runs (16 atoms, spin-polarised): 2.4 min (128 k-points, light settings) and 11 min (512 k-points) on 32 vCPUs.", "The learned potential PET-OMat, finite-difference Hessian to precondition DFT's relaxation, 4 runs: from 7 s (4 atoms) to 8 s (16 atoms) on 4 vCPUs (Intel Xeon), summing to 30 s.", "VASP, vdW-DF3-opt2 relaxation, 3 runs (spin-polarised, 3 steps): from 66 s (4 atoms, 500 k-points) to 4.1 min (8 atoms, 7×7×7 k-mesh) on 16 vCPUs (AMD EPYC), summing to 8.1 min.", "VASP, vdW-DF3-opt2 relaxation (16 atoms, 98 k-points, spin-polarised, 4 steps): 7.3 min on 32 vCPUs (AMD EPYC).", "VASP, vdW-DF3-opt2 single point with band energies (4 atoms, 2,048 k-points, bands at 85 k-points, spin-polarised): 70 s on 16 vCPUs (AMD EPYC).", "Together these used 16 vCPU-hours."]}}